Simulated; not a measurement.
{"series": "Guests making the same hops into vacancies of amorphous TaC, in which only the guest changes", "guest": "Ru", "host": "amorphous TaC", "what": "One Ru atom on a site of Ta, hopping into a vacancy of that site's element beside it. A real glass needn't diffuse by vacancies, which can close up, above all when it's warm.", "method": "Plane-wave PAW DFT in our DFT code, in neutral cells at the host's own lattice, with a Gaussian smearing of 0.1 eV and no vibrational terms. r²SCAN relaxed the atoms to about 0.025 eV/Å, and ran climbing-image elastic bands to 0.06, at the one k-point (¼, ¼, ¼) and without the program's default test that a top has only one unstable direction. Its energies are single points with a search for lower electronic states, on a shifted 2×2×2 mesh, with a smooth cutoff centred on 510 eV, and are extrapolated to no smearing. PBEsol and RPBE have the same structures, scaled to the host's volume in that functional, with no relaxation or search of their own, so a very low barrier can come out negative. They start from r²SCAN's state, or for a foreign guest from V to Ni afresh, with a moment on it.", "search": "The learned potential PET-MAD-S 1.6 tried 24 random vacancies, each with up to three of its nearest like atoms. 20 stayed open at both ends of a hop with a barrier, and each took its easiest such hop. r²SCAN ran 12 of them for the host's own atom, and these are among those that it confirmed. So they aren't a fair sample of all its sites, and probably favour that atom over a guest. A guest starts from that atom's band. The potential also relaxed three bowed paths for it, and r²SCAN ran the lowest that went another way, if that was about as low. Other neighbours' hops, and the vacancy's way back round the guest, weren't tried.", "definitions": "The substitution energy is that of exchanging a host atom for the guest, with both elements as reservoirs. It and the binding count from any lower state to which the host relaxed once its atom was put back (host_settled_by_eV). A vacancy's formation energy is against its own element too. The binding is positive where the guest makes the vacancy cheaper to form. The barrier is the path's top over its start. The activation over the host's own atom is the guest's barrier, less that atom's on the same hop and less the binding. An element's reference is its crystal, relaxed in each functional: hexagonal close-packed Ru; body-centred cubic Ta. A rate is (kT/h) exp(−barrier/kT), with that prefactor assumed, for a guest that is already at the start. It ignores the hop back, and so is no rate of diffusion. Neighbours lie within 0.45 Å of the sum of the two covalent radii. Charges and volumes are Bader's, and are null where the program warned of unstable basins at or beside the guest, and for Be, whose charges proved erratic. Moments are Hirshfeld's, and in a host that is otherwise no magnet a small one on the cell alone may be an artefact. atoms_near lists those within 3.6 Å of the guest, by their x, y and z from it in Å. band is at the one k-point, and gives each image's distance of the guest from its start in Å, and its energy in eV. Of the other bands, an unfinished one was usually stopped as too high, so its top is no saddle, and one to no well ends under 0.05 eV below its top. band's_warnings are the program's own codes. estimated_change_at_a_relaxed_volume_eV comes from the pressures and the bulk modulus, and isn't included in any value.", "lab_check": "This sort of host hasn't been checked. In metallic glasses, changes between guests in the main method's mean activation over the host's own atom missed those in measured activation energies of diffusion by 105% of their size.", "known_errors": "Sites differ, and one guest's barriers in one host scatter by a median 60% of their mean. A missed path leaves a barrier too high. Twice as many bowed paths from another seed moved 48 barriers by a mean of 0.000 eV (0.0% of their mean size). Going from the one k-point to the mesh moved 1309 barriers of voids and vacancies by a mean of 0.05 eV (5% of their mean size), and a 3×3×3 mesh then moved 16 voids' barriers by a mean of 0.02 eV (1% of their mean size). VASP's r²SCAN, on the same structures, differed from 23 barriers by a mean of 0.005 eV (0.5% of their mean size). The test of a top's order left 13 voids' barriers unchanged, 12 of them in metallic glasses. Three more, in trial cells of nitrides, gave no comparison, as the repeat found a lower start. No larger cell was tried.", "the_host": {"cells": "3 periodic cells with no surface, chosen from four or five for a low energy and no strong Bragg peak, though so small a cell can be partly ordered or demixed. Learned potentials quenched them from the melt (NEP89, under 1 GPa, at about 800 K/ps; PET-MAD-S 1.6 at about 400 K/ps). The learned PET-MAD-S 1.6 annealed each briefly and kept whichever of 440 or more local disturbances, swaps of unlike atoms among them, lowered it, and r²SCAN relaxed it to about zero stress. Such a glass can still settle further, and a deposited film can be more porous, less pure or crystalline.", "atoms_in_a_cell": {"C": 56, "Ta": 56}, "in_r²SCAN_without_spin": {"density_g_cm3": 13.17, "one_cell's_rough_bulk_modulus_GPa": 240, "states_at_the_Fermi_level_per_eV_and_atom": 0.29, "mean_Bader_charges_e": {"C": -1.66, "Ta": 1.66}}}, "over_the_hops": {"on_Ta_sites": {"substitution_energy_eV": {"count": 4, "mean": {"r²SCAN": 1.7, "PBEsol": 1.76, "RPBE": 1.57}, "r²SCAN's_range": [1.44, 2.34], "r²SCAN's_standard_error": 0.22, "methods'_agreement_beyond_0.05_eV": {"on_each_member's_sign": {"agree": 4, "disagree": 0}, "on_each_pair's_order": {"agree": 5, "disagree": 0, "too_close_to_tell": 1}}}, "binding_to_the_vacancy_eV": {"count": 3, "mean": {"r²SCAN": -0.42, "PBEsol": -0.3, "RPBE": -0.35}, "r²SCAN's_range": [-0.65, -0.26], "r²SCAN's_standard_error": 0.12, "methods'_agreement_beyond_0.05_eV": {"on_each_member's_sign": {"agree": 2, "disagree": 0, "too_close_to_tell": 1}, "on_each_pair's_order": {"agree": 3, "disagree": 0}}}, "barrier_eV": {"count": 4, "mean": {"r²SCAN": 0.79, "PBEsol": 0.84, "RPBE": 0.77}, "r²SCAN's_range": [0.48, 1.15], "r²SCAN's_standard_error": 0.14, "methods'_agreement_beyond_0.05_eV": {"on_each_member's_sign": {"agree": 4, "disagree": 0}, "on_each_pair's_order": {"agree": 6, "disagree": 0}}}, "activation_over_the_host's_own_atom_eV": {"count": 3, "mean": {"r²SCAN": -0.16, "PBEsol": -0.32, "RPBE": -0.23}, "r²SCAN's_range": [-0.67, 0.19], "r²SCAN's_standard_error": 0.26, "methods'_agreement_beyond_0.05_eV": {"on_each_member's_sign": {"agree": 2, "disagree": 0, "too_close_to_tell": 1}, "on_each_pair's_order": {"agree": 3, "disagree": 0}}}}}, "hops": [{"hop": 1, "cell": 1, "between_sites_of": "Ta", "barrier_eV": {"r²SCAN": 0.48, "PBEsol": 0.56, "RPBE": 0.49}, "end_over_start_eV": {"r²SCAN": -0.12, "PBEsol": -0.12, "RPBE": -0.05}, "substitution_energy_eV": {"r²SCAN": 1.44, "PBEsol": 1.49, "RPBE": 1.32}, "binding_to_the_vacancy_eV": {"r²SCAN": -0.65, "PBEsol": -0.57, "RPBE": -0.58}, "activation_over_the_host's_own_atom_eV": {"r²SCAN": 0.19, "PBEsol": 0.08, "RPBE": 0.07}, "barrier_of_the_host's_own_atom_eV": {"PBEsol": 1.05, "RPBE": 0.99}, "log10_of_the_hop's_rate_per_s": {"100 °C": {"r²SCAN": 6.4, "PBEsol": 5.4, "RPBE": 6.3, "spread": 1.0}, "400 °C": {"r²SCAN": 9.5, "PBEsol": 9.0, "RPBE": 9.5, "spread": 0.5}}, "in_r²SCAN": {"with_no_vacancy": {"distance_from_the_site_Å": 0.2, "neighbours": {"C": {"count": 4, "shortest_Å": 2.04, "mean_Å": 2.22}, "Ta": {"count": 10, "shortest_Å": 2.8, "mean_Å": 3.1}}, "charge_e": 0.06, "volume_Å³": 16.7, "moment_μB": 0.0}, "at_the_start": {"neighbours": {"C": {"count": 4, "shortest_Å": 1.98, "mean_Å": 2.17}, "Ta": {"count": 9, "shortest_Å": 2.92, "mean_Å": 3.19}}, "charge_e": 0.33, "volume_Å³": 16.6, "moment_μB": 0.0, "atoms_near": "C -1.49 0.18 1.30; C -1.43 -0.96 -1.18; C 1.33 -0.83 1.52; C 0.57 2.05 -1.18; Ta 0.83 -2.73 0.60; Ta -0.43 -0.98 2.71; Ta 2.99 -0.82 0.20; Ta -0.24 -1.95 -2.46; C 2.64 0.13 -1.72; Ta 2.64 1.87 -0.26; Ta 0.02 3.20 0.51; Ta 1.83 1.05 2.54; Ta 1.14 1.09 -3.01; Ta -1.42 1.88 2.54"}, "at_the_top": {"neighbours": {"C": {"count": 3, "shortest_Å": 1.92, "mean_Å": 2.04}, "Ta": {"count": 9, "shortest_Å": 3.06, "mean_Å": 3.34}}, "charge_e": 0.45, "volume_Å³": 17.7, "moment_μB": 0.0, "atoms_near": "C -1.08 -1.16 -1.10; C -0.85 0.09 1.76; C 1.14 1.79 -0.68; C 1.98 -1.04 2.03; Ta 0.35 -2.21 -2.08; C -2.25 1.57 -1.55; Ta 1.74 0.87 -2.56; Ta 0.60 3.02 0.99; Ta -1.35 0.17 -3.02; Ta -0.59 2.86 -1.66; Ta 0.18 -1.17 3.15; Ta 1.42 -2.92 1.10; C 3.28 -0.05 -1.24; Ta -1.91 -2.93 -0.16; Ta -0.83 1.68 3.03"}, "moving_most_across_the_top": "the guest", "at_the_end": {"neighbours": {"C": {"count": 5, "shortest_Å": 1.95, "mean_Å": 2.1}, "Ta": {"count": 7, "shortest_Å": 2.77, "mean_Å": 3.21}}, "charge_e": 0.7, "volume_Å³": 14.7, "moment_μB": 0.0}, "jump_Å": 2.58, "neighbours_left_behind": 10, "other_atoms_that_moved_over_1_Å": [], "band": [[0.0, 0.0], [0.8, 0.5], [1.4, 0.08], [1.4, 0.05], [1.8, 0.36], [2.5, 0.11], [2.6, -0.01]], "moved_with_spin": false, "rise_in_the_cell's_pressure_from_start_to_top_GPa": 0.12, "estimated_change_at_a_relaxed_volume_eV": {"barrier": 0.0}}}, {"hop": 2, "cell": 2, "between_sites_of": "Ta", "doubts": ["Some of these results are doubtful; see the notes after them."], "barrier_eV": {"r²SCAN": 1.15, "PBEsol": 1.15, "RPBE": 1.08}, "substitution_energy_eV": {"r²SCAN": 1.51, "PBEsol": 1.56, "RPBE": 1.43}, "binding_to_the_vacancy_eV": {"r²SCAN": -0.34, "PBEsol": -0.31, "RPBE": -0.3}, "activation_over_the_host's_own_atom_eV": {"r²SCAN": 0.02, "PBEsol": -0.02, "RPBE": -0.04}, "barrier_of_the_host's_own_atom_eV": {"r²SCAN": 1.48, "PBEsol": 1.48, "RPBE": 1.42}, "vacancy's_formation_energy_with_no_guest_eV": {"r²SCAN": 2.58, "PBEsol": 2.63, "RPBE": 2.32}, "log10_of_the_hop's_rate_per_s": {"100 °C": {"r²SCAN": -2.6, "PBEsol": -2.6, "RPBE": -1.7, "spread": 0.9}, "400 °C": {"r²SCAN": 4.5, "PBEsol": 4.5, "RPBE": 5.1, "spread": 0.6}}, "in_r²SCAN": {"with_no_vacancy": {"distance_from_the_site_Å": 0.2, "neighbours": {"C": {"count": 5, "shortest_Å": 2.15, "mean_Å": 2.28}, "Ta": {"count": 10, "shortest_Å": 2.7, "mean_Å": 3.08}}, "charge_e": 0.2, "volume_Å³": 14.7, "moment_μB": 0.0}, "at_the_start": {"neighbours": {"C": {"count": 5, "shortest_Å": 2.15, "mean_Å": 2.25}, "Ta": {"count": 9, "shortest_Å": 2.77, "mean_Å": 3.08}}, "charge_e": 0.32, "volume_Å³": 15.0, "moment_μB": 0.0, "atoms_near": "C -0.01 -0.58 2.07; C 1.64 1.14 0.89; C 0.61 0.63 -2.10; C -1.30 1.90 0.08; C -1.11 -2.01 -0.48; Ta 2.23 -0.84 1.40; Ta 0.16 2.47 1.55; Ta -0.60 -1.46 -2.47; Ta -1.37 -2.09 1.58; Ta 1.88 2.07 -1.06; Ta 0.93 -2.88 -0.25; C 0.21 1.97 -2.56; Ta 2.44 -0.62 -2.07; Ta -2.83 1.44 -1.26; Ta -3.18 -1.27 -0.65; C -2.32 -0.17 -2.66; C -3.09 -0.94 1.45"}, "at_the_top": {"neighbours": {"C": {"count": 4, "shortest_Å": 2.05, "mean_Å": 2.2}, "Ta": {"count": 7, "shortest_Å": 2.65, "mean_Å": 3.0}}, "charge_e": 0.38, "volume_Å³": 15.3, "moment_μB": 0.0, "atoms_near": "C -0.48 1.99 -0.11; C 0.80 -0.50 1.84; C -0.28 -2.06 -0.73; C -2.06 -0.83 1.15; Ta -0.48 -2.23 1.34; Ta -2.37 -1.26 -0.93; Ta -2.03 1.54 -1.50; C 1.56 0.68 -2.42; Ta 1.04 2.47 1.31; Ta 0.26 -1.45 -2.69; C 2.69 1.33 0.70; Ta 2.84 -0.67 1.15; C -1.42 -0.11 -2.82; Ta 1.78 -2.85 -0.49; C 1.10 1.99 -2.77"}, "moving_most_across_the_top": "the guest", "jump_Å": 2.78, "neighbours_left_behind": 10, "other_atoms_that_moved_over_1_Å": [], "band": [[0.0, 0.0], [0.4, 0.48], [0.9], [1.3, 0.81], [1.9, 0.2], [2.3, -0.57], [2.5, -0.5], [2.6, 0.03], [2.8, -0.25]], "band's_warnings": ["neb_end_point"], "moved_with_spin": false, "rise_in_the_cell's_pressure_from_start_to_top_GPa": 0.22, "estimated_change_at_a_relaxed_volume_eV": {"barrier": 0.02}}, "notes_on_the_results": {"doubts": ["Between its ends the band dips 0.3 eV below both, so the barrier isn't that of leaving the lowest state on the way."]}}, {"hop": 3, "cell": 2, "between_sites_of": "Ta", "no_binding": "Beside the vacancy the guest led to an arrangement that is lower for the host's own atom too, and that gain would count as binding.", "doubts": ["Some of these results are doubtful; see the notes after them."], "barrier_eV": {"r²SCAN": 0.7, "PBEsol": 0.73, "RPBE": 0.67}, "end_over_start_eV": {"r²SCAN": -1.06, "PBEsol": -0.98, "RPBE": -0.92}, "substitution_energy_eV": {"r²SCAN": 2.34, "PBEsol": 2.2, "RPBE": 2.12}, "barrier_of_the_host's_own_atom_eV": {"r²SCAN": 1.49, "PBEsol": 1.47, "RPBE": 1.4}, "vacancy's_formation_energy_with_no_guest_eV": {"PBEsol": 3.8, "RPBE": 3.34}, "log10_of_the_hop's_rate_per_s": {"100 °C": {"r²SCAN": 3.4, "PBEsol": 3.0, "RPBE": 3.9, "spread": 0.9}, "400 °C": {"r²SCAN": 7.9, "PBEsol": 7.7, "RPBE": 8.2, "spread": 0.5}}, "in_r²SCAN": {"with_no_vacancy": {"distance_from_the_site_Å": 0.1, "neighbours": {"C": {"count": 5, "shortest_Å": 2.11, "mean_Å": 2.21}, "Ta": {"count": 9, "shortest_Å": 2.77, "mean_Å": 3.1}}, "charge_e": 0.43, "volume_Å³": 14.6, "moment_μB": 0.0}, "at_the_start": {"neighbours": {"C": {"count": 4, "shortest_Å": 1.9, "mean_Å": 2.14}, "Ta": {"count": 8, "shortest_Å": 2.82, "mean_Å": 3.19}}, "charge_e": 0.54, "volume_Å³": 14.9, "moment_μB": 0.0, "atoms_near": "C 1.50 0.92 -0.74; C 1.33 -1.27 0.71; C -0.93 -1.61 -1.19; C -0.93 1.67 -1.56; Ta -2.22 0.03 -1.73; C -1.52 1.83 1.57; C -1.77 -1.17 2.01; Ta 0.72 -2.81 -0.50; Ta -0.38 0.57 2.94; Ta 0.70 2.93 -1.17; Ta -3.07 0.39 1.05; Ta -2.10 -2.55 0.45; Ta 0.41 -2.29 2.45; C 1.56 1.72 2.52; Ta -0.10 -1.71 -3.12"}, "at_the_top": {"neighbours": {"C": {"count": 3, "shortest_Å": 1.82, "mean_Å": 1.98}, "Ta": {"count": 4, "shortest_Å": 2.71, "mean_Å": 3.04}}, "charge_e": 0.5, "volume_Å³": 16.1, "moment_μB": 0.0, "atoms_near": "C 1.21 0.18 -1.34; C 0.66 0.65 1.81; C 0.16 -2.10 0.03; Ta -0.23 1.99 -1.81; C -2.54 0.90 0.98; C 0.87 -0.42 2.74; Ta -1.49 -0.29 2.49; C -1.88 0.77 -2.10; Ta -1.05 2.55 1.47; Ta 1.86 2.58 1.22; C 0.29 3.42 -0.02; C 3.19 -1.25 0.60"}, "moving_most_across_the_top": "the guest", "at_the_end": {"neighbours": {"C": {"count": 5, "shortest_Å": 1.76, "mean_Å": 2.12}, "Ta": {"count": 7, "shortest_Å": 2.87, "mean_Å": 3.2}}, "charge_e": 0.6, "volume_Å³": 15.5, "moment_μB": 0.0}, "jump_Å": 2.48, "neighbours_left_behind": 8, "other_atoms_that_moved_over_1_Å": [], "band": [[0.0, 0.0], [0.3, 0.15], [0.6, 0.29], [0.9, 0.34], [1.0, 0.5], [1.3, 0.78], [1.5], [1.6, 0.75], [2.0, -0.09], [2.3], [2.5, -1.05]], "other_bands'_tops_eV": ["1.36 (unfinished)"], "moved_with_spin": false, "rise_in_the_cell's_pressure_from_start_to_top_GPa": -0.03, "estimated_change_at_a_relaxed_volume_eV": {"barrier": 0.0}}, "notes_on_the_results": {"doubts": ["At the start, a host atom lies over 1 Å from its place in the hop of the host's own atom."]}}, {"hop": 4, "cell": 3, "between_sites_of": "Ta", "barrier_eV": {"r²SCAN": 0.83, "PBEsol": 0.94, "RPBE": 0.84}, "end_over_start_eV": {"r²SCAN": 0.28, "PBEsol": 0.42, "RPBE": 0.29}, "substitution_energy_eV": {"r²SCAN": 1.5, "PBEsol": 1.8, "RPBE": 1.42}, "binding_to_the_vacancy_eV": {"r²SCAN": -0.26, "PBEsol": 0.0, "RPBE": -0.17}, "activation_over_the_host's_own_atom_eV": {"r²SCAN": -0.67, "PBEsol": -1.01, "RPBE": -0.71}, "barrier_of_the_host's_own_atom_eV": {"r²SCAN": 1.77, "PBEsol": 1.96, "RPBE": 1.72}, "vacancy's_formation_energy_with_no_guest_eV": {"r²SCAN": 3.44, "PBEsol": 4.07, "RPBE": 3.24}, "log10_of_the_hop's_rate_per_s": {"100 °C": {"r²SCAN": 1.6, "PBEsol": 0.2, "RPBE": 1.6, "spread": 1.4}, "400 °C": {"r²SCAN": 6.9, "PBEsol": 6.1, "RPBE": 6.9, "spread": 0.8}}, "in_r²SCAN": {"with_no_vacancy": {"distance_from_the_site_Å": 0.6, "neighbours": {"C": {"count": 3, "shortest_Å": 2.07, "mean_Å": 2.31}, "Ta": {"count": 10, "shortest_Å": 2.63, "mean_Å": 3.15}}, "charge_e": -0.25, "volume_Å³": 18.4, "moment_μB": 0.0}, "at_the_start": {"neighbours": {"C": {"count": 3, "shortest_Å": 2.06, "mean_Å": 2.18}, "Ta": {"count": 11, "shortest_Å": 2.89, "mean_Å": 3.25}}, "charge_e": 0.07, "volume_Å³": 18.6, "moment_μB": 0.0}, "at_the_top": {"neighbours": {"C": {"count": 3, "shortest_Å": 1.97, "mean_Å": 2.22}, "Ta": {"count": 8, "shortest_Å": 2.65, "mean_Å": 3.16}}, "charge_e": 0.09, "volume_Å³": 17.8, "moment_μB": 0.0, "atoms_near": "C -0.01 1.85 0.67; C -0.74 -2.06 0.07; C 1.99 -1.48 0.27; Ta 0.24 0.81 2.51; Ta 0.51 -2.01 1.81; Ta -2.40 -0.75 1.14; C -1.02 1.61 -2.23; C -0.14 -1.54 -2.76; Ta 0.91 -2.72 -1.37; C -1.09 -0.93 2.91; C 2.37 0.54 -2.22; Ta -1.93 -2.16 -1.68; Ta -2.99 0.96 -1.44; Ta -0.88 3.34 -0.76; Ta 3.04 -0.35 1.82"}, "moving_most_across_the_top": "the guest", "at_the_end": {"neighbours": {"C": {"count": 3, "shortest_Å": 1.96, "mean_Å": 2.12}, "Ta": {"count": 8, "shortest_Å": 2.65, "mean_Å": 3.1}}, "charge_e": 0.1, "volume_Å³": 17.6, "moment_μB": 0.0}, "jump_Å": 3.43, "neighbours_left_behind": 10, "other_atoms_that_moved_over_1_Å": [], "band": [[0.0, 0.0], [0.6, 0.37], [1.2, 0.76], [2.2, 0.12], [2.8, 0.54], [3.2, 0.89], [3.4, 0.38], [3.4, 0.27]], "moved_with_spin": false, "rise_in_the_cell's_pressure_from_start_to_top_GPa": 0.79, "estimated_change_at_a_relaxed_volume_eV": {"barrier": -0.03}}}], "run_times": ["r²SCAN relaxations and elastic bands in our DFT code, for a hop into a vacancy, 4 runs (111 atoms): 25 to 54 s each on one H200.", "searches for lower electronic states, and single points in r²SCAN, PBEsol and RPBE, in our DFT code, 10 runs (111 to 112 atoms): 33 to 127 s each on one H200.", "a search for paths on the learned potential PET-MAD-S 1.6, 4 runs (111 atoms): 412 to 818 s each on 4 vCPUs (AMD EPYC, Intel Xeon).", "r²SCAN relaxations and elastic bands in our DFT code, for a hop into a vacancy, 4 runs (111 atoms): 759 to 3,320 s each on 16 vCPUs (AMD EPYC).", "r²SCAN relaxations in our DFT code, of a guest on the host's site, 4 runs (112 atoms): 208 to 634 s each on 8 vCPUs (AMD EPYC, Intel Xeon).", "searches for lower electronic states, and single points in r²SCAN, PBEsol and RPBE, in our DFT code, 4 runs (112 atoms): 1,156 to 1,421 s each on 16 vCPUs (AMD EPYC).", "r²SCAN relaxation of an element's crystal in our DFT code, 2 runs (1 to 2 atoms): 11 to 12 s each on 8 vCPUs (AMD EPYC).", "PBEsol relaxation of an element's crystal in our DFT code, 2 runs (1 to 2 atoms): 8 to 9 s each on 8 vCPUs (AMD EPYC).", "RPBE relaxation of an element's crystal in our DFT code, 2 runs (1 to 2 atoms): 8 to 9 s each on 8 vCPUs (AMD EPYC).", "searches for lower electronic states, and single points in r²SCAN, PBEsol and RPBE, in our DFT code (112 atoms): 33 s on one H100."]}